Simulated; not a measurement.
{"formula": "TiTaPd6", "space_group": "P4/mmm", "property": "orbital make-up of the electronic states", "method": {"name": "r²SCAN, with Löwdin's projections of the states", "program": "our DFT code", "known_error": "In our tests on 61 crystals, our DFT code and VASP agreed within 0.05 eV on a centre and 1 point on a share nine times in ten, but another choice of orbitals often changes a share by 10 to 60% of itself, and typically moves a centre by 0.1 eV, or by 0.3 for an early metal's d and 0.7 for a metal's p."}, "notes": ["Our DFT code projects the states on free atoms' orbitals, made orthogonal by Löwdin's method, and our own script averages over energy, so counts and shares are approximate.", "A shell's centre is the mean energy of the middle 80% of its filled states, over all its element's atoms, and its marks are the means around their 10% and 90% points. Its count includes its share of the bonds, so a formally empty shell has one too.", "Energies are from the Fermi level, and states are counted down to −12 eV, or −17 for Ti 3d and Ta 5d. A shell may have gaps between its marks, so its centre is a mean and needn't be a level. Weight in a distant band can pull a mark far out, and the centre too.", "Densities of states are of both spins, and are converged to about 5%, except beside narrow peaks and in dips. Those at the Fermi level are averaged over about 0.1 eV, so beside a steep edge they take in its tail.", "The rest of the states lies in shells that aren't named, such as most elements' outer s, or in no orbital, as between the atoms. Most metals' empty p shells aren't projected on, so their neighbours' counts and shares take in part of that weight.", "These states are calculated without spin–orbit coupling, which would split Ta 5d.", "The remaining notes are on the crystal's structure and ground state.", "r²SCAN can give a metal moments that are too large, or that the real one lacks, and can choose the wrong order."], "caution": "The crystal's structure or ground state is in some doubt; see the notes after the results.", "values": {"filled_shells": {"Ti 3d": {"electrons_per_atom": 2.7, "centre_eV": -2.69, "lower_mark_eV": -5.6, "upper_mark_eV": -0.1}, "Ta 5d": {"electrons_per_atom": 3.7, "centre_eV": -3.96, "lower_mark_eV": -6.2, "upper_mark_eV": -0.9}, "Pd 4d": {"electrons_per_atom": 9.2, "centre_eV": -4.05, "lower_mark_eV": -5.9, "upper_mark_eV": -2.0}}, "states_at_the_fermi_level_per_eV_per_atom": 0.74, "mean_states_per_eV_per_atom_in_ranges_from_the_fermi_level": {"−1.5 to 0 eV": 0.34, "−0.3 to 0 eV": 0.46, "0 to 0.3 eV": 1.02, "0 to 1.5 eV": 1.25}, "shares_at_the_fermi_level_percent": {"Ti 3d": 44, "Ta 5d": 22, "Pd 4d": 20, "the rest": 13}, "states_at_the_fermi_level_per_eV_per_atom_of_its_element": {"Ti 3d": 2.61, "Ta 5d": 1.29, "Pd 4d": 0.2}}, "structure": {"cell": {"a": 5.551, "c": 3.912}, "sites": [["Ti", "1a", 0, 0, 0], ["Ta", "1c", 0.5, 0.5, 0], ["Pd", "2f", 0, 0.5, 0], ["Pd", "4k", 0.2514, 0.2514, 0.5]], "relaxed_in": "r²SCAN", "starting_structure": "a calculated one from the Alexandria database"}, "ground_state": {"method": "r²SCAN", "program": "our DFT code", "energy_above_hull_meV_per_atom": 73, "magnetic_order": "antiferromagnetic", "kind_of_order_is_decided_in_this_method": false}, "notes_on_the_results": {"notes": ["Within 1.5 eV of the Fermi level the density of states, per eV and atom and averaged over about 0.1 eV, is highest (1.92) at +0.70 eV. It stays above half of that from +0.12 to +1.13 eV. Within 1.5 eV of the Fermi level it is lowest (0.065) at −0.60 eV.", "The remaining notes are on the crystal's structure and ground state.", "The magnetic order is undecided, since the lowest states are too close to rank with confidence."]}, "run_times": {"this_property": ["Our DFT code, r²SCAN single point with density of states (16 atoms, 225 k-points, 1,377-point k-mesh for the density of states, spin-polarised): 54 s on 16 vCPUs (AMD EPYC)."]}}